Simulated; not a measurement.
{"formula": "Cs2AgAsI6", "space_group": "Fm-3m", "property": "orbital make-up of the electronic states", "method": {"name": "r²SCAN+rVV10, with Löwdin's projections of the states", "program": "our DFT code", "known_error": "In our tests on 61 crystals, our DFT code and VASP agreed within 0.05 eV on a centre and 1 point on a share nine times in ten, but another choice of orbitals often changes a share by 10 to 60% of itself, and typically moves a centre by 0.1 eV, or by 0.3 for an early metal's d and 0.7 for a metal's p."}, "notes": ["Our DFT code projects the states on free atoms' orbitals, made orthogonal by Löwdin's method, and our own script averages over energy, so counts and shares are approximate.", "A shell's centre is the mean energy of the middle 80% of its filled states, over all its element's atoms, and its marks are the means around their 10% and 90% points. Its count includes its share of the bonds, so a formally empty shell has one too.", "Energies are from the valence-band top, and states are counted down to −12 eV, or −17 for Cs 5p, As 4s, As 4p and I 5p. A shell may have gaps between its marks, so its centre is a mean and needn't be a level. Weight in a distant band can pull a mark far out, and the centre too.", "The shares of the highest filled and the lowest empty state are means over any states that are degenerate with them. Those within 0.3 eV can differ, since a flatter band nearby can outweigh that state.", "The rest of the states lies in shells that aren't named, such as most elements' outer s, or in no orbital, as between the atoms. At the lowest empty state it is so large that the named shells are a poor description. Most metals' empty p shells aren't projected on, so their neighbours' counts and shares take in part of that weight.", "The empty d shell of Cs isn't projected on, so the other atoms' shares take in part of that weight.", "These states are calculated without spin–orbit coupling, which would split Cs 5p and I 5p.", "The remaining notes are on the crystal's structure and ground state.", "r²SCAN+rVV10 puts Cu's and Ag's filled d levels too high, so such a compound's gap is typically 1 to 2 eV too narrow, and can close."], "values": {"filled_shells": {"Cs 5p": {"electrons_per_atom": 6.0, "centre_eV": -7.91, "lower_mark_eV": -8.0, "upper_mark_eV": -7.9}, "Ag 4d": {"electrons_per_atom": 9.8, "centre_eV": -3.67, "lower_mark_eV": -4.5, "upper_mark_eV": -2.0}, "As 4s": {"electrons_per_atom": 2.0, "centre_eV": -10.59, "lower_mark_eV": -13.5, "upper_mark_eV": -3.1}, "As 4p": {"electrons_per_atom": 2.7, "centre_eV": null, "lower_mark_eV": null, "upper_mark_eV": -1.6}, "I 5p": {"electrons_per_atom": 5.4, "centre_eV": -1.89, "lower_mark_eV": -4.2, "upper_mark_eV": -0.8}}, "shares_within_0.3_eV_of_the_valence_band_top_percent": {"I 5p": 72, "Ag 4d": 13, "As 4s": 10, "As 4p": 2, "the rest": 2}, "shares_within_0.3_eV_of_the_conduction_band_bottom_percent": {"As 4p": 49, "I 5p": 14, "the rest": 36}, "shares_of_the_highest_filled_state_percent": {"I 5p": 73, "Ag 4d": 15, "As 4s": 11, "the rest": 1}, "shares_of_the_lowest_empty_state_percent": {"As 4p": 53, "I 5p": 6, "the rest": 41}}, "structure": {"cell": {"a": 11.635}, "sites": [["Cs", "8c", 0.25, 0.25, 0.25], ["Ag", "4a", 0, 0, 0], ["As", "4b", 0.5, 0.5, 0.5], ["I", "24e", 0.2536, 0, 0]], "relaxed_in": "r²SCAN+rVV10", "starting_structure": "a calculated one from the Alexandria database"}, "ground_state": {"method": "r²SCAN+rVV10", "program": "our DFT code", "energy_above_hull_meV_per_atom": 18, "magnetic_order": "none"}, "notes_on_the_results": {"notes": ["Part of As 4p lies far down, among the s bands, which pull its lower mark down to −10.0 eV, and can pull its centre too, which comes out at −4.37 eV, so neither is given as a value.", "The highest energy at which Cs 5p holds most of the states is −7.81 eV, and the next band begins 2.70 eV above that."]}, "run_times": {"this_property": ["Our DFT code, r²SCAN+rVV10 single point with density of states (10 atoms, 5×5×5 k-mesh, 9×9×9 k-mesh for the density of states): 23 s on 16 vCPUs (Intel Xeon)."]}}